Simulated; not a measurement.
{"formula": "GaAl7N8", "space_group": "Cm", "property": "point defect", "of": {"defect": "N on Ga's site"}, "method": {"name": "HSE06 supercell at one k-point, with the atoms relaxed from where r²SCAN left them after a search in PBEsol, and corrected for its size, with r²SCAN's changes of energy in a larger supercell of 128 atoms", "program": "VASP 6.6.1, with our DFT code for the band gap and the permittivities, and pydefect 0.10.1 for the correction", "known_error": "This sort of defect wasn't checked systematically, but donors' levels deeper than 0.1 eV were 0.3 eV from measured ones on average, and anion vacancies' 0.5 eV; those tests had no larger supercell and no relaxation in the hybrid."}, "notes": ["Charges from +2 to −4 were calculated, in a supercell of 64 atoms whose images lie 9.6 Å apart. There, at one mean-value k-point, away from Γ, VASP relaxed 35 defect structures with PBEsol, and then, with r²SCAN, the best at each charge that the defect held. A relaxation stops, often at its first step in the second functional, once it is predicted to gain under 4 meV more in the first or 8 meV in the second, and that gain is counted. One that runs out of steps may have up to 50 meV left. The size correction (after Kumagai and Oba) uses a static permittivity of 7.9 to 9.2 by axis.", "Only the nearest neighbours are listed, so longer bonds may be left out.", "The remaining notes are on the crystal's structure and ground state.", "The gap in r²SCAN is typically 20 to 30% too narrow, by our tests."], "caution": "Some of these results are doubtful; see the notes after them.", "structure": {"cell": {"a": 10.018, "b": 6.231, "c": 7.364, "beta": 132.88}, "sites": [["Ga", "2a", 0, 0, 0], ["Al", "2a", 0.0854, 0, 0.6667], ["Al", "2a", 0.5012, 0, 0.0005], ["Al", "2a", 0.5827, 0, 0.666], ["Al", "4b", 0.2511, 0.2502, 0.5007], ["Al", "4b", 0.3348, 0.2494, 0.1681], ["N", "2a", 0.3109, 0, 0.0007], ["N", "2a", 0.3929, 0, 0.6667], ["N", "2a", 0.8053, 0, 1], ["N", "2a", 0.8928, 0, 0.6602], ["N", "4b", 0.0613, 0.2506, 0.5007], ["N", "4b", 0.1471, 0.2547, 0.1709]], "relaxed_in": "r²SCAN", "starting_structure": "an ordered model of a disordered alloy, made by putting other elements into a structure from the Materials Project or the Crystallography Open Database and relaxing it with the learned potential PET-OMat"}, "values": {"host_band_gap_eV": 5.23, "stable_charges": null, "transition_levels": [{"charges": "+2/+1", "above_valence_band_eV": 1.29, "below_conduction_band_eV": 3.94}, {"charges": "+1/0", "above_valence_band_eV": 2.18, "below_conduction_band_eV": 3.05}, {"charges": "0/-1", "above_valence_band_eV": 2.92, "below_conduction_band_eV": 2.31}, {"charges": "-1/-3", "above_valence_band_eV": null, "below_conduction_band_eV": null}], "capture_of_a_carrier": {"charge_before": -1, "captures": "hole", "zero_phonon_line_eV": 2.92, "relaxation_energy_eV": 1.41, "mean_phonon_energy_meV": 62, "huang_rhys_factor": 22.8, "classical_barrier_to_nonradiative_capture_eV": 0.4, "emission_peak_if_radiative_eV": 1.51, "emission_width_at_300_K_eV": 0.76}}, "ground_state": {"method": "r²SCAN", "program": "our DFT code", "energy_above_hull_meV_per_atom": 3, "magnetic_order": "none"}, "notes_on_the_results": {"notes": ["VASP then relaxed the perfect cell and seven of the defect's structures in HSE06, on the same lattice. The perfect cell's atoms moved by up to 0.01 Å, which gained 0.01 eV, and the defect's structures were given the same moves beforehand. The valence-band top is the perfect cell's highest level, moved by r²SCAN's step from its k-point to the true top, and the gap of 5.2 eV is HSE06's by our DFT code.", "The study in r²SCAN has these doubts. The closed shell at a charge of −2 came out unstable beside a stable open one, from whose structure it wasn't started. So a lower form or spin of it may have been missed, and its energy and levels aren't settled. The hybrid started only from its structures, so a level beside a charge of −2 isn't settled here either.", "With r²SCAN, VASP also relaxed the states that are stable or nearly so in a larger supercell, of 128 atoms whose images lie 11.8 Å apart, and corrected them likewise. That changed their energies by +0.09 eV at +2, +0.06 eV at +1, +0.07 eV at 0, +0.16 eV at −1, +0.13 eV at −2, +0.09 eV at −3 and +0.19 eV at −4. HSE06 wasn't run in that cell, and its energies at those charges are given the same changes.", "As the Fermi level rises through the gap, the defect's charge seems to go from +2 to +1, then 0, then −1, then −3. (+2/+1) lies 1.29 eV above the valence-band top and 3.94 eV below the conduction-band bottom. (+1/0) lies 2.18 eV above the valence-band top and 3.05 eV below the conduction-band bottom. (0/−1) lies 2.92 eV above the valence-band top and 2.31 eV below the conduction-band bottom. (−1/−3) isn't settled, and came out 3.73 eV above the valence-band top and 1.50 eV below the conduction-band bottom. It takes more than one electron at once, but there the charge −2 lies 0.10 eV higher, so near that a negative U isn't shown.", "Counting from the valence-band top, the study from r²SCAN's energies, in the same gap, has (+2/+1) at 1.21 eV; (+1/0) at 2.30 eV; (0/−1) at 2.86 eV; (−1/−3) at 3.77 eV. Not all of that study's levels are settled.", "At a charge of +2, it has 4 N at 1.55 Å, where Ga had 4 N at 1.93 Å. At a charge of +1, with one unpaired electron and 80% of the atoms' spin on two N, it has 3 N at 1.48 Å, where Ga had 4 N at 1.93 Å, and lies 0.3 Å off the site. At a charge of 0, it has 3 N at 1.52 to 1.55 Å, where Ga had 4 N at 1.93 Å, and lies 0.9 Å off the site. At a charge of −1, with one unpaired electron and 70% of the atoms' spin on one N, it has 2 N at 1.46 Å, where Ga had 4 N at 1.93 Å, and lies 1.0 Å off the site. At a charge of −3, with one unpaired electron and 62% of the atoms' spin on one N, it has 1 N at 1.40 Å, where Ga had 4 N at 1.93 Å, and lies 1.4 Å off the site.", "The defect's own relaxation in HSE06 gained 0.01 eV at +2, 0.01 eV at +1, 0.01 eV at 0, 0.02 eV at −1, 0.01 eV at −2, 0.01 eV at −3 and 0.01 eV at −4.", "At a charge of −1 the defect can capture a hole from the valence-band top, which frees 2.92 eV. The atoms then move, by 4.4 amu^½ Å in mass-weighted distance, and give 1.41 eV to phonons, so the emission peaks at 1.51 eV. Of that relaxation, 0.23 eV is the correction for the cell's size, mostly for the ions' polarisation beyond it. The motion and its forces are only those within the cell. By the forces that set off that motion, the phonons' mean energy is 62 meV, and so the Huang–Rhys factor is 23. That makes the band 0.70 eV wide at half its height in the cold, and 0.76 eV at 300 K. The two states' parabolas cross 0.40 eV up, which is the classical barrier to capture without light. Any error in HSE06's gap passes into these energies. Stiff modes rule the phonons' mean energy, so the Huang–Rhys factor is a lower bound. In our one test, HSE06 put the emission of C in GaN 0.6 eV too low.", "HSE06 often makes so wide a gap too narrow, by a few tenths of an eV or, in the widest, by over 2 eV, so levels may lie further from one edge or both than is given, and one just inside the true gap may be missed."]}, "run_times": {"this_property": ["Our DFT code, r²SCAN single point (16 atoms, 63 k-points): 11 s on 4 vCPUs (Intel Xeon Platinum 8259CL).", "Our DFT code, HSE06 single point (16 atoms, 32 k-points): 27 s on 16 vCPUs (Intel Xeon).", "Our DFT code, r²SCAN single point with band energies (16 atoms, 108 k-points, bands at 4 k-points): 22 s on 4 vCPUs (Intel Xeon Platinum 8259CL).", "Our DFT code, r²SCAN DFPT Γ-point phonons, permittivity and Born charges with their ground state (16 atoms, 63 k-points, 63-point k-mesh for the density and further k-points of its own for the field's response): 81 s on 4 vCPUs (Intel Xeon 6975P-C).", "pydefect, finite-size charge corrections, 47 runs: 1 to 4 s each on 4 vCPUs, summing to 1.7 min.", "Its runs, timed or not, include those on the perfect crystal, and the semilocal search for the defect's structures."]}}